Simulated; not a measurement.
{"formula": "Ca2GaBi2", "space_group": "Cmc2_1", "property": "orbital make-up of the electronic states", "method": {"name": "r²SCAN+rVV10, with Löwdin's projections of the states", "program": "our DFT code", "known_error": "In our tests on 61 crystals, our DFT code and VASP agreed within 0.05 eV on a centre and 1 point on a share nine times in ten, but another choice of orbitals often changes a share by 10 to 60% of itself, and typically moves a centre by 0.1 eV, or by 0.3 for an early metal's d and 0.7 for a metal's p."}, "notes": ["Our DFT code projects the states on free atoms' orbitals, made orthogonal by Löwdin's method, and our own script averages over energy, so counts and shares are approximate.", "A shell's centre is the mean energy of the middle 80% of its filled states, over all its element's atoms, and its marks are the means around their 10% and 90% points. Its count includes its share of the bonds, so a formally empty shell has one too.", "Energies are from the Fermi level, and states are counted down to −17 eV. A shell may have gaps between its marks, so its centre is a mean and needn't be a level. Weight in a distant band can pull a mark far out, and the centre too.", "Densities of states are of both spins, and are converged to about 5%, except beside narrow peaks and in dips. Those at the Fermi level are averaged over about 0.1 eV, so beside a steep edge they take in its tail.", "The rest of the states lies in shells that aren't named, such as most elements' outer s, or in no orbital, as between the atoms. Most metals' empty p shells aren't projected on, so their neighbours' counts and shares take in part of that weight.", "The empty d shell of Ca is projected on for the shares, and not for the counts.", "The d shell of Ca is wide enough to take in part of the neighbours' states, so its weight at the Fermi level can be too high.", "These states are calculated without spin–orbit coupling, which would split Bi 6p."], "structure": {"cell": {"a": 5.166, "b": 16.483, "c": 6.984}, "sites": [["Ca", "4a", 0, 0.0063, 0], ["Ca", "4a", 0, 0.2078, 0.2631], ["Ga", "4a", 0, 0.4001, 0.1746], ["Bi", "4a", 0, 0.1676, 0.7491], ["Bi", "4a", 0, 0.4264, 0.7607]], "relaxed_in": "r²SCAN+rVV10", "starting_structure": "a calculated one from the Alexandria database"}, "values": {"filled_shells": {"Ga 4s": {"electrons_per_atom": 1.4, "centre_eV": -6.18, "lower_mark_eV": -10.2, "upper_mark_eV": -1.3}, "Ga 4p": {"electrons_per_atom": 2.1, "centre_eV": null, "lower_mark_eV": null, "upper_mark_eV": -1.2}, "Bi 6s": {"electrons_per_atom": 1.8, "centre_eV": -11.41, "lower_mark_eV": -12.0, "upper_mark_eV": -7.8}, "Bi 6p": {"electrons_per_atom": 4.2, "centre_eV": -2.79, "lower_mark_eV": -5.3, "upper_mark_eV": -1.4}}, "states_at_the_fermi_level_per_eV_per_atom": 0.14, "mean_states_per_eV_per_atom_in_ranges_from_the_fermi_level": {"−1.5 to 0 eV": 0.22, "−0.3 to 0 eV": 0.11, "0 to 0.3 eV": 0.25, "0 to 1.5 eV": 0.64}, "shares_at_the_fermi_level_percent": {"Bi 6p": 28, "Ca 3d": 27, "Ga 4s": 20, "Ga 4p": 14, "Bi 6s": 4, "the rest": 8}, "states_at_the_fermi_level_per_eV_per_atom_of_its_element": {"Ca 3d": 0.095, "Ga 4s": 0.14, "Ga 4p": 0.098, "Bi 6s": 0.015, "Bi 6p": 0.097}}, "ground_state": {"method": "r²SCAN+rVV10", "program": "our DFT code", "energy_above_hull_meV_per_atom": 89, "magnetic_order": "none"}, "notes_on_the_results": {"notes": ["Part of Ga 4p lies far down, among the s bands, which pull its lower mark down to −11.4 eV, and can pull its centre too, which comes out at −4.02 eV, so neither is given as a value.", "Within 1.5 eV of the Fermi level the density of states, per eV and atom and averaged over about 0.1 eV, is highest (1.16) at +1.20 eV. Within 1.5 eV of the Fermi level it is lowest (0.11) at −0.30 eV."]}, "run_times": {"this_property": ["Our DFT code, r²SCAN+rVV10 single point with density of states, 2 runs (10 atoms, 245 k-points, 1,690-point k-mesh for the density of states): 76 to 84 s each on 16 vCPUs (AMD EPYC).", "Of these, the runs added for the analysis of the shells (methods run: r²SCAN+rVV10) used 20 vCPU-minutes.", "Of these, the runs added for the analysis of the Fermi level (methods run: r²SCAN+rVV10) used 22 vCPU-minutes.", "A calculation may also rest on runs that weren't added for it."]}}